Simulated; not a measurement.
{"formula": "V2Co3Ga", "space_group": "Cmmm", "property": "magnetic moments under pressure", "method": {"name": "r²SCAN, from cells of slightly less and more volume with the shape and atoms relaxed, at 0 K", "program": "dft", "known_error": "In our tests of r²SCAN on three strongly magnetic metals, the net moment's fall with pressure was within 12% of the measured one in two of them, but three times too small in YFe₂, and in 29 crystals whose d ln m/d ln V was 1 or more, another meta-GGA found no magnetic order in half, and typically differed by a factor of two in the rest."}, "notes": ["The remaining notes are on the crystal's structure and ground state.", "r²SCAN puts the magnetic metals Cr, Fe and Co too low in energy beside many of their compounds, so one that has been made can seem unstable, most of all where that element is among its competing phases.", "r²SCAN can give a metal moments that are too large, or that the real one lacks, and can choose the wrong order."], "caution": "The crystal's structure or ground state is in some doubt; see the notes after the results.", "structure": {"cell": {"a": 4.111, "b": 12.053, "c": 2.904}, "sites": [["V", "4i", 0, 0.3357, 0], ["Co", "2c", 0.5, 0, 0.5], ["Co", "4j", 0, 0.1748, 0.5], ["Ga", "2a", 0, 0, 0]], "relaxed_in": "r²SCAN", "starting_structure": "a calculated one from the Alexandria database"}, "values": {"log_moment_slope_with_log_volume": 1.07, "hydrostatic_bulk_modulus_GPa": 196}, "ground_state": {"method": "r²SCAN", "program": "dft", "energy_above_hull_meV_per_atom": 66, "magnetic_order": "antiferromagnetic", "kind_of_order_is_decided_in_this_method": false}, "notes_on_the_results": {"notes": ["With 2% less and more volume (steps of 0.02 in ln V), and the shape and atoms relaxed, in the same magnetic order, the pressure changes by +4.10 and −3.73 GPa, which is a bulk modulus of 196 GPa. Each 1% of volume changes a by 0.33%, b by 0.32% and c by 0.35%.", "The integral of the spin density's size, which is 0.89 μB per atom, changes by −2.13% when squeezed and by +2.16% when stretched, so d ln m/d ln V is 1.07.", "The remaining notes are on the crystal's structure and ground state.", "The magnetic order is undecided, since the lowest states are too close to rank with confidence."]}, "run_times": {"this_property": ["r²SCAN relaxation in a fixed cell, 8 runs (12 atoms, 594 k-points, spin-polarised): from 15 s (3 steps) to 64 s (1 step) on 16 vCPUs, summing to 4.3 min."]}}